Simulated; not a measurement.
{"formula": "RbLiSb2Se4", "space_group": "Cmcm", "property": "Bader charges", "method": {"name": "r²SCAN+rVV10, with Bader's analysis of the density", "program": "our DFT code", "known_error": "In our tests on over 100 crystals, our DFT code's and VASP's mean charges of an element differed by 0.01 e in the median, and by about 0.3 e at most, in perchlorates, where our DFT code's match a calculation with all the electrons."}, "notes": ["Sites are numbered by element in the order of the structure's list, and are given only where an element's atoms differ by 0.05 e or more.", "A Bader charge is not an oxidation state: in a salt it's usually smaller, and in an alloy it also counts how the atoms share the space.", "Our own script averages the atoms' charges, and gives any maximum of the density on a bond between two like atoms of a non-metal or metalloid to those atoms.", "The values leave out spin–orbit coupling.", "The remaining notes are on the crystal's structure and ground state.", "The ground state's two gaps alone don't show whether spin–orbit coupling has inverted the bands.", "With spin–orbit coupling a gap in r²SCAN+rVV10 is usually too narrow, unless the bands are inverted, so it needn't be nearer the real one than the gap without."], "caution": "The crystal's structure or ground state is in some doubt; see the notes after the results.", "values": {"mean_charges_e": {"Rb": 0.8, "Li": 0.87, "Sb": 1.04, "Se": -0.94}, "charges_of_unlike_sites_e": {"Se1": -0.83, "Se2": -1.13, "Se3": -0.9}, "mean_basin_volumes_Å3": {"Rb": 27.1, "Li": 3.5, "Sb": 22.9, "Se": 34.7}}, "structure": {"cell": {"a": 4.169, "b": 14.048, "c": 14.706}, "sites": [["Rb", "4c", 0, 0.1073, 0.25], ["Li", "4c", 0, 0.8348, 0.25], ["Sb", "8f", 0, 0.3664, 0.0628], ["Se", "4a", 0, 0, 0], ["Se", "4c", 0, 0.4236, 0.25], ["Se", "8f", 0, 0.264, 0.6065]], "relaxed_in": "r²SCAN+rVV10", "starting_structure": "a calculated one from the Alexandria database"}, "ground_state": {"method": "r²SCAN+rVV10", "program": "our DFT code", "energy_above_hull_meV_per_atom": 38, "magnetic_order": "none"}, "notes_on_the_results": {"notes": ["The remaining notes are on the crystal's structure and ground state.", "In r²SCAN+rVV10, a gap as narrow as this crystal's is often half the real one, or less."]}, "run_times": {"this_property": ["Our DFT code, r²SCAN+rVV10 single point with Bader charges (16 atoms, 96 k-points): 22 s on 16 vCPUs (Intel Xeon)."]}}